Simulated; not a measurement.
{"formula": "Sc4GaSnN2", "space_group": "P-6m2", "property": "electric field gradients and quadrupole couplings", "method": {"name": "r²SCAN", "program": "dft", "known_error": "In our tests on 74 crystals, 83 quadrupole couplings of various elements lay typically 10% from the measured ones, and within 25% four times in five, though small ones can be far off."}, "notes": ["The gradients are for atoms at rest. Vzz is the tensor's principal value of largest size. A coupling is the size of eQVzz/h, for the isotope's tabulated quadrupole moment Q (Stone, IAEA, INDC(NDS)-0833, 2021). A site's number counts its element's sites in the structure's order.", "Spin–orbit coupling is left out, which can move the gradients at and beside Sn. In our tests it moved some heavy elements' by next to nothing, and Bi's in Bi₂Se₃ by over half."], "caution": "Some of these results are doubtful; see the notes after them.", "structure": {"cell": {"a": 3.26, "c": 14.197}, "sites": [["Sc", "2g", 0, 0, 0.3285], ["Sc", "2h", "1/3", "2/3", 0.1587], ["Ga", "1a", 0, 0, 0], ["Sn", "1d", "1/3", "2/3", 0.5], ["N", "2i", "2/3", "1/3", 0.246]], "relaxed_in": "r²SCAN", "starting_structure": "a calculated one from the Open Quantum Materials Database"}, "values": {"sites": {"Sc1": {"Vzz_1e21_V_per_m2": 1.18, "asymmetry": 0.0, "isotope": "45Sc", "quadrupole_coupling_size_MHz": 6.28, "highest_NQR_line_MHz": 1.35}, "Sc2": {"Vzz_1e21_V_per_m2": 0.6, "asymmetry": 0.0, "isotope": "45Sc", "quadrupole_coupling_size_MHz": 3.18, "highest_NQR_line_MHz": 0.681}, "Ga": {"Vzz_1e21_V_per_m2": -18.5, "asymmetry": 0.0, "Vzz_axis": "along c", "isotope": "69Ga", "quadrupole_coupling_size_MHz": 76.6, "highest_NQR_line_MHz": 38.3}, "Sn": {"Vzz_1e21_V_per_m2": -32.8, "asymmetry": 0.0}, "N": {"Vzz_1e21_V_per_m2": 0.26, "asymmetry": 0.0, "isotope": "14N", "quadrupole_coupling_size_MHz": 0.127, "highest_NQR_line_MHz": 0.096}}}, "ground_state": {"method": "r²SCAN", "program": "dft", "energy_above_hull_meV_per_atom": 72, "magnetic_order": "none"}, "notes_on_the_results": {"notes": ["By Löwdin's projections, Ga's p orbital along the axis of Vzz holds 1.16 electrons, and the two across it 0.63 each on average. These counts move charge from anions to cations, so they compare only between sites with like neighbours, and to about 0.03 electron. In our tests such counts followed large changes of a gradient, but not always those of about 10%.", "At Sc1, Sc2, Sn and N, a coarser mesh of k-points may change the gradient by up to a quarter, or by 0.04 × 10²¹ V/m² where it is small."]}, "run_times": {"this_property": ["r²SCAN single point with electric field gradients (8 atoms, 3,750 k-points): 18 s on 16 vCPUs (AMD EPYC).", "r²SCAN single point with electric field gradients (8 atoms, 1,815 k-points): 33 s on 4 vCPUs (AMD EPYC).", "r²SCAN single point (8 atoms, 900 k-points): 28 s on 4 vCPUs (AMD EPYC).", "Together these used 8.9 vCPU-minutes."]}}